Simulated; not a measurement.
{"formula": "SrAgSBr", "space_group": "R-3m", "property": "Bader charges", "method": {"name": "r²SCAN+rVV10, with Bader's analysis of the density", "program": "our DFT code", "known_error": "In our tests on over 100 crystals, our DFT code's and VASP's mean charges of an element differed by 0.01 e in the median, and by about 0.3 e at most, in perchlorates, where our DFT code's match a calculation with all the electrons."}, "notes": ["A Bader charge is not an oxidation state: in a salt it's usually smaller, and in an alloy it also counts how the atoms share the space.", "Our own script averages the atoms' charges, and gives any maximum of the density on a bond between two like atoms of a non-metal or metalloid to those atoms.", "The remaining notes are on the crystal's structure and ground state.", "r²SCAN+rVV10 puts Cu's and Ag's filled d levels too high, so such a compound's gap is typically 0.6 to 1.1 eV too narrow, and can close."], "structure": {"cell": {"a": 4.331, "c": 39.82}, "sites": [["Ag", "6c", 0, 0, 0.1879], ["Sr", "6c", 0, 0, 0.4135], ["S", "6c", 0, 0, 0.1215], ["Br", "6c", 0, 0, 0.2952]], "relaxed_in": "r²SCAN+rVV10", "starting_structure": "a calculated one from the Alexandria database"}, "values": {"mean_charges_e": {"Ag": 0.35, "Sr": 1.54, "S": -1.11, "Br": -0.78}, "mean_basin_volumes_Å3": {"Ag": 20.8, "Sr": 18.5, "S": 26.4, "Br": 41.5}}, "ground_state": {"method": "r²SCAN+rVV10", "program": "our DFT code", "energy_above_hull_meV_per_atom": 35, "magnetic_order": "none"}, "run_times": {"this_property": ["Our DFT code, r²SCAN+rVV10 single point with Bader charges (8 atoms, 196 k-points): 21 s on 4 vCPUs (Intel Xeon)."]}}